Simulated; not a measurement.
{"material": "amorphous SiO₂/largely crystalline HfO₂ with an oxide layer of 50% Be and 50% V", "family": "dipole layers between amorphous silica and largely crystalline hafnia", "design": {"dopant": "V", "codopant": "Be", "share": 50}, "added_cations_1e14_per_cm2": {"Be": 3.63, "V": 3.63}, "method": "Learned potentials made this structure. NEP89 quenched the two films, and PET-MAD relaxed them, and then, with every mass set to 25 u, melted the middle of the stack at 5000 K, held it at 3200 K for 4.5 ps, cooled it to 1400 K in 9 ps and then to 100 K, and relaxed it. r²SCAN at 500 eV (PAW, Γ point, dipole correction) then relaxed it for up to 12 steps, towards 0.12 eV/Å. Atoms tagged 0 stayed where the potentials put them, and those tagged 2 moved as one body. The undoped stacks' and crystalline oxides' values were calculated beforehand in the DFT code, with the same PAW files. A threshold shift is the vacuum step of a blank, which is the same stack with a layer of HfO₂, less this stack's.", "check_against_measurements": "This method missed its check: for six elements, differences between mean shifts were 0.32 V off, where 0.25 was allowed and predicting no change gives 0.44. That supports a large change's direction, and not its size. The other quantities are unchecked. No measured shift was compared for Be. No measured shift was compared for V.", "limits": "There is no silicon channel, gate metal or fixed charge, and the layer was put at the interface by hand. The potentials have no explicit long-range electrostatics. PET-MAD's energies favour large dipoles more than r²SCAN's do, so it probably exaggerates differences between layers. The slab's free faces can set its gap. The melt's height is fixed by an assumed volume for each oxide, which the added thickness mostly repeats.", "note": "This is one small glass. Its step scatters from glass to glass by 0.6 to 1.2 V, depending on the layer, so only the mean of many is a prediction. A state's shares are as the DFT code divides it among the atoms, and another division would give other shares.", "zero_of_the_shifts": "The blank only adds HfO₂ to HfO₂, which should shift nothing, yet its vacuum step lies 0.26 ± 0.05 V from that of the stack with no layer, for an unknown cause. So the zero of these shifts is unsure by about that much, and those from the blank were mostly more negative than the measured ones.", "threshold_shift_of_all_cells_V": {"mean": 0.004, "standard_error": 0.084, "cells": 123, "mean_from_the_stack_with_no_layer": 0.261}, "r2SCAN": {"vacuum_step_hafnia_less_silica_eV": -0.126, "slab_gap_eV": 1.418, "highest_filled_state_shares": {"O": 0.95, "Si": 0.0, "Hf": 0.05, "Be": 0.0, "V": 0.0}, "lowest_empty_state_shares": {"O": 0.28, "Si": 0.01, "Hf": 0.02, "Be": 0.0, "V": 0.68}, "threshold_shift_V": -1.703, "largest_force_left_eV_per_angstrom": 0.105, "dopants": {"Be": {"effective_coordination_number": 3.19, "oxygen_bond_angstrom": 1.572, "share_of_its_oxygens_on_Si": 0.08, "share_of_its_oxygens_on_Hf": 0.92}, "V": {"effective_coordination_number": 3.99, "oxygen_bond_angstrom": 1.749, "share_of_its_oxygens_on_Si": 0.11, "share_of_its_oxygens_on_Hf": 0.84}}, "Si_O_Si_bridges": 42, "oxygens_on_one_Si": 12, "O_O_bonds": 0}, "structure_from_the_learned_potentials": {"cell_angstrom": [10.5, 10.5, 29.0], "elements": "O O Si O O Si O O O O Si Si O Si O O Si Si Si O Si O O O Si Si O O O O Si Si O O O O Si O O O O O Si O Si Si O Si O O O O Si O O O O O O O O Si O Si Si Si O O Si O O O O O Hf O O O O O O Hf Hf Hf Hf O Hf Hf O O O O O O O Hf O Hf O O O O O O Hf O Hf Hf O O Hf O Hf O O O O O Hf Hf Hf O O Hf O O O Hf O O O Hf Hf O O Hf O O O O Hf Hf O O O Be Be V O O O O O O V V O O Be O O O O V Be O", "tags": "1001110011011110011100101001010001101000000101000011000101100111111101012112212121111221111122222121122112221122212211111111222211122122121122221111111111111111111111", "positions_angstrom": [[0.214, 1.176, 14.897], [4.109, 6.675, 7.596], [1.584, 4.051, 8.119], [6.876, 1.316, 12.032], [8.205, 6.114, 10.682], [0.253, 1.971, 13.44], [2.352, 7.379, 5.843], [8.678, 5.124, 7.736], [2.215, 0.208, 9.675], [8.167, 3.748, 9.686], [1.629, 8.667, 6.563], [8.693, 6.449, 12.208], [6.699, 8.941, 14.475], [1.344, 9.333, 9.559], [9.21, 2.331, 12.981], [1.655, 8.47, 8.19], [7.398, 9.168, 8.652], [3.35, 7.738, 10.657], [6.2, 0.086, 11.191], [0.297, 2.256, 17.297], [3.836, 0.393, 6.421], [2.869, 3.189, 7.651], [2.764, 6.424, 9.929], [0.127, 3.354, 7.955], [2.351, 5.114, 10.815], [7.943, 5.652, 6.372], [7.91, 9.407, 5.552], [10.35, 9.648, 10.004], [6.96, 10.434, 7.732], [1.879, 8.537, 10.998], [5.672, 6.67, 8.016], [6.789, 10.482, 6.111], [5.194, 10.15, 5.871], [4.02, 8.904, 9.743], [5.444, 9.683, 12.372], [5.534, 3.272, 6.777], [8.023, 1.277, 13.164], [0.074, 8.82, 6.075], [6.182, 8.06, 8.711], [6.534, 6.389, 6.684], [7.602, 4.289, 5.5], [2.514, 9.981, 6.169], [3.943, 3.288, 6.422], [6.195, 4.8, 11.436], [9.007, 8.393, 6.278], [6.003, 1.921, 15.521], [3.984, 0.674, 8.026], [2.973, 6.073, 6.59], [8.116, 2.613, 7.403], [3.692, 1.853, 5.667], [0.944, 3.42, 13.488], [1.706, 4.119, 9.741], [9.042, 3.619, 8.251], [3.614, 4.779, 5.768], [7.008, 1.477, 5.467], [3.661, 4.57, 11.597], [8.846, 6.849, 5.725], [1.316, 5.563, 11.953], [9.57, 5.335, 13.032], [8.65, 8.45, 7.876], [5.913, 5.393, 8.984], [3.816, 0.021, 9.474], [7.466, 6.892, 13.163], [0.659, 5.031, 13.345], [4.884, 5.512, 12.113], [7.134, 4.99, 10.116], [8.401, 0.788, 18.096], [5.113, 5.64, 13.691], [7.038, 2.917, 6.237], [7.269, 9.802, 10.205], [1.665, 5.462, 7.341], [8.688, 10.287, 12.99], [0.417, 5.953, 23.527], [6.145, 1.866, 19.742], [6.256, 6.802, 14.797], [8.057, 7.694, 21.518], [5.336, 0.699, 21.713], [4.668, 8.086, 15.166], [8.101, 2.442, 23.472], [5.658, 9.546, 17.232], [0.411, 2.453, 23.532], [10.494, 9.59, 12.033], [9.192, 1.437, 16.4], [7.222, 2.993, 18.498], [8.719, 8.632, 14.426], [0.41, 9.456, 23.533], [6.809, 4.193, 23.1], [3.088, 7.653, 19.313], [9.028, 2.973, 19.577], [8.333, 6.996, 15.581], [5.162, 0.699, 14.77], [5.332, 4.014, 18.12], [8.057, 4.191, 21.514], [8.101, 9.439, 23.478], [5.336, 4.198, 21.71], [1.559, 7.704, 23.104], [0.086, 0.701, 21.716], [10.211, 3.988, 18.384], [2.807, 7.71, 21.517], [5.842, 5.825, 16.559], [1.157, 8.261, 19.14], [8.057, 0.69, 21.52], [5.336, 7.702, 21.712], [1.523, 3.372, 18.968], [1.886, 6.245, 16.502], [0.084, 7.703, 21.717], [4.221, 2.449, 21.999], [6.807, 7.694, 23.103], [2.298, 0.497, 16.791], [7.467, 5.098, 18.784], [1.557, 0.703, 23.107], [8.106, 5.938, 23.473], [9.472, 2.448, 22.001], [9.2, 9.16, 19.811], [5.66, 2.447, 23.527], [2.852, 9.455, 23.477], [9.513, 7.845, 12.217], [4.494, 5.98, 19.65], [7.808, 9.353, 18.051], [3.335, 4.287, 18.761], [1.628, 9.84, 15.259], [0.846, 0.863, 12.431], [4.442, 7.097, 11.681], [5.008, 0.385, 18.634], [2.808, 4.202, 21.514], [2.858, 5.954, 23.468], [2.855, 2.457, 23.476], [9.474, 5.948, 22.001], [9.249, 7.759, 17.808], [6.153, 1.616, 17.103], [2.094, 5.905, 18.631], [9.47, 9.45, 22.004], [6.806, 0.694, 23.104], [3.974, 9.468, 19.703], [5.664, 5.947, 23.524], [4.224, 5.95, 21.995], [8.53, 3.281, 16.941], [0.086, 4.198, 21.716], [3.333, 4.693, 16.761], [6.615, 9.984, 19.564], [1.562, 4.201, 23.102], [4.22, 9.451, 22.002], [5.659, 9.447, 23.53], [2.807, 0.708, 21.52], [1.319, 5.739, 14.628], [6.94, 0.701, 20.413], [9.316, 6.628, 16.716], [10.085, 7.716, 19.364], [9.892, 6.042, 19.799], [3.556, 1.98, 18.722], [10.444, 5.588, 16.998], [7.506, 1.608, 14.738], [6.632, 7.489, 18.461], [3.684, 7.609, 17.45], [1.812, 1.523, 18.179], [4.984, 9.636, 14.075], [4.945, 0.724, 10.385], [8.774, 9.829, 16.059], [4.921, 4.359, 16.472], [5.416, 3.365, 15.363], [1.193, 0.536, 19.215], [3.226, 9.702, 14.032], [1.464, 8.168, 16.195], [6.071, 5.94, 18.39], [4.701, 8.44, 16.709], [0.229, 9.062, 14.03]]}, "structure_after_r2SCAN": {"cell_angstrom": [10.5, 10.5, 29.0], "elements": "O O Si O O Si O O O O Si Si O Si O O Si Si Si O Si O O O Si Si O O O O Si Si O O O O Si O O O O O Si O Si Si O Si O O O O Si O O O O O O O O Si O Si Si Si O O Si O O O O O Hf O O O O O O Hf Hf Hf Hf O Hf Hf O O O O O O O Hf O Hf O O O O O O Hf O Hf Hf O O Hf O Hf O O O O O Hf Hf Hf O O Hf O O O Hf O O O Hf Hf O O Hf O O O O Hf Hf O O O Be Be V O O O O O O V V O O Be O O O O V Be O", "tags": "1001110011011110011100101001010001101000000101000011000101100111111101012112212121111221111122222121122112221122212211111111222211122122121122221111111111111111111111", "positions_angstrom": [[0.22, 1.082, 14.799], [4.109, 6.675, 7.596], [1.584, 4.051, 8.119], [6.863, 1.274, 12.01], [8.207, 6.088, 10.595], [0.264, 1.882, 13.358], [2.352, 7.379, 5.843], [8.678, 5.124, 7.736], [2.22, 0.185, 9.682], [8.17, 3.714, 9.674], [1.629, 8.667, 6.563], [8.687, 6.352, 12.135], [6.71, 8.788, 14.396], [1.359, 9.306, 9.566], [9.218, 2.241, 12.906], [1.655, 8.47, 8.19], [7.398, 9.168, 8.652], [3.367, 7.701, 10.637], [6.196, 0.045, 11.171], [0.31, 2.053, 17.215], [3.836, 0.393, 6.421], [2.869, 3.189, 7.651], [2.784, 6.398, 9.882], [0.127, 3.354, 7.955], [2.377, 5.094, 10.772], [7.943, 5.652, 6.372], [7.91, 9.407, 5.552], [10.351, 9.585, 9.97], [6.96, 10.434, 7.732], [1.901, 8.49, 10.983], [5.672, 6.67, 8.016], [6.789, 10.482, 6.111], [5.194, 10.15, 5.871], [4.026, 8.883, 9.729], [5.469, 9.573, 12.286], [5.534, 3.272, 6.777], [8.031, 1.193, 13.114], [0.074, 8.82, 6.075], [6.182, 8.06, 8.711], [6.534, 6.389, 6.684], [7.602, 4.289, 5.5], [2.514, 9.981, 6.169], [3.943, 3.288, 6.422], [6.218, 4.726, 11.401], [9.007, 8.393, 6.278], [6.005, 1.764, 15.43], [3.984, 0.674, 8.026], [2.973, 6.073, 6.59], [8.116, 2.613, 7.403], [3.692, 1.853, 5.667], [0.97, 3.327, 13.345], [1.686, 4.102, 9.73], [9.042, 3.619, 8.251], [3.614, 4.779, 5.768], [7.008, 1.477, 5.467], [3.688, 4.491, 11.492], [8.846, 6.849, 5.725], [1.372, 5.556, 11.922], [9.588, 5.219, 12.898], [8.65, 8.45, 7.876], [5.913, 5.393, 8.984], [3.818, 0.003, 9.469], [7.433, 6.722, 13.071], [0.671, 4.937, 13.255], [4.891, 5.426, 12.057], [7.133, 4.952, 10.084], [8.375, 0.62, 18.002], [5.078, 5.49, 13.638], [7.038, 2.917, 6.237], [7.294, 9.793, 10.192], [1.665, 5.462, 7.341], [8.673, 10.199, 12.93], [0.395, 5.717, 23.375], [6.15, 1.654, 19.624], [6.264, 6.622, 14.724], [8.036, 7.458, 21.366], [5.315, 0.463, 21.561], [4.684, 7.899, 15.063], [8.08, 2.207, 23.321], [5.613, 9.374, 17.093], [0.39, 2.217, 23.38], [10.451, 9.524, 11.993], [9.198, 1.279, 16.331], [7.232, 2.805, 18.419], [8.728, 8.487, 14.353], [0.388, 9.22, 23.382], [6.788, 3.958, 22.948], [3.084, 7.45, 19.202], [9.056, 2.766, 19.464], [8.366, 6.821, 15.464], [5.188, 0.554, 14.653], [5.341, 3.828, 18.008], [8.036, 3.956, 21.363], [8.08, 9.204, 23.327], [5.315, 3.963, 21.558], [1.538, 7.468, 22.952], [0.065, 0.465, 21.564], [10.234, 3.812, 18.305], [2.785, 7.474, 21.366], [5.86, 5.614, 16.45], [1.146, 8.034, 19.005], [8.035, 0.455, 21.368], [5.315, 7.466, 21.56], [1.541, 3.16, 18.861], [1.914, 6.069, 16.425], [0.063, 7.468, 21.566], [4.2, 2.214, 21.847], [6.786, 7.459, 22.951], [2.364, 0.338, 16.688], [7.455, 4.919, 18.726], [1.536, 0.468, 22.956], [8.085, 5.702, 23.321], [9.451, 2.212, 21.85], [9.202, 8.958, 19.669], [5.639, 2.211, 23.375], [2.831, 9.219, 23.326], [9.478, 7.761, 12.198], [4.503, 5.778, 19.528], [7.834, 9.171, 17.953], [3.346, 4.078, 18.663], [1.667, 9.679, 15.176], [0.846, 0.779, 12.335], [4.46, 7.018, 11.637], [4.998, 0.185, 18.514], [2.786, 3.966, 21.362], [2.836, 5.718, 23.316], [2.833, 2.221, 23.324], [9.453, 5.712, 21.849], [9.259, 7.551, 17.692], [6.148, 1.445, 17.003], [2.088, 5.689, 18.537], [9.449, 9.215, 21.853], [6.784, 0.458, 22.953], [3.97, 9.248, 19.566], [5.642, 5.712, 23.372], [4.203, 5.715, 21.844], [8.538, 3.119, 16.866], [0.065, 3.963, 21.564], [3.335, 4.501, 16.657], [6.602, 9.763, 19.43], [1.54, 3.966, 22.95], [4.198, 9.215, 21.851], [5.638, 9.211, 23.379], [2.786, 0.472, 21.369], [1.306, 5.615, 14.554], [6.92, 0.475, 20.282], [9.333, 6.42, 16.598], [10.082, 7.49, 19.248], [9.903, 5.804, 19.653], [3.567, 1.797, 18.655], [10.453, 5.392, 16.893], [7.528, 1.487, 14.683], [6.622, 7.303, 18.283], [3.685, 7.376, 17.332], [1.829, 1.34, 18.078], [5.02, 9.473, 13.996], [4.954, 0.709, 10.366], [8.81, 9.66, 15.976], [4.92, 4.181, 16.373], [5.416, 3.204, 15.252], [1.217, 0.311, 19.083], [3.257, 9.531, 13.971], [1.501, 8.007, 16.09], [6.066, 5.747, 18.292], [4.678, 8.252, 16.601], [0.24, 8.964, 13.95]]}, "run_times": ["melt and quench of 2 cells with the learned potential PET-MAD, 64 runs (166 atoms): 1,975 to 5,824 s each on 4 vCPUs (AMD EPYC, Intel Xeon).", "r²SCAN relaxation, 127 runs (166 atoms): 112 to 1,187 s each on 16 vCPUs (AMD EPYC, Intel Xeon).", "HSE06 single point, 4 runs (166 atoms): 580 to 856 s each on 16 vCPUs (AMD EPYC, Intel Xeon)."]}